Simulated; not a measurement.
{"formula": "PtAu2Sn3", "space_group": "R-3c", "property": "plasma frequency and Fermi velocity", "method": {"name": "r²SCAN", "program": "The DFT code and BoltzTraP2 26.3.1", "known_error": "In our tests on 28 metals, its plasma frequencies missed the measured ones by 13% in the median and were mostly too high, most of all in the magnets Fe and FeSn, at 1.7 and 2.6 times the measured."}, "notes": ["BoltzTraP2 interpolated the bands from 1652 irreducible k-points. The sums over the Fermi surface are at 300 K, without spin–orbit coupling. The plasma frequency is Drude's, unscreened. All electrons are taken to have one mean free path λ, which isn't calculated. Correlations that make electrons heavier are left out."], "values": {"plasma_frequency_eV": 5.92, "rms_fermi_velocity_1e5_m_per_s": 9.67, "resistivity_times_mean_free_path_1e-16_ohm_m2": 14.4, "lowest_plasma_frequency_eV": 5.76, "highest_plasma_frequency_eV": 5.99, "resistivity_times_mean_free_path_along_best_axis_1e-16_ohm_m2": 14.2, "resistivity_times_mean_free_path_along_worst_axis_1e-16_ohm_m2": 14.5}, "structure": {"cell": {"a": 7.343, "c": 16.856}, "sites": [["Pt", "6b", 0, 0, 0], ["Au", "12c", 0, 0, 0.1687], ["Sn", "18e", 0.3447, 0, 0.25]], "relaxed_in": "r²SCAN", "starting_structure": "a calculated one from the Alexandria database"}, "ground_state": {"method": "r²SCAN", "program": "dft", "energy_above_hull_meV_per_atom": 19, "magnetic_order": "none"}, "notes_on_the_results": {"notes": ["The plasma frequency is 5.99 eV in the ab plane and 5.76 along c, with a root mean square of 5.92. On their own k-mesh, these sums have 0.31 states per eV and atom at the Fermi level.", "The resistivity times λ is 14.5 × 10⁻¹⁶ Ω m² in the ab plane and 14.2 along c, with a harmonic mean of 14.4."]}, "run_times": {"this_property": ["r²SCAN single point with band energies, 10 runs (12 atoms, 243 k-points): from 18 s (bands at 111 k-points) to 65 s (bands at 320 k-points) on 16 vCPUs, summing to 6.0 min.", "BoltzTraP2, band interpolation and Boltzmann transport, 5 runs (12 atoms): from 5 s (4 bands, 44 irreducible k-points) to 22 s (5 bands, 1,652 irreducible k-points) on 4 vCPUs (AMD EPYC), summing to 57 s.", "Together these used 1.7 vCPU-hours."]}}